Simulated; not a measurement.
{"property": "segregation of a dopant, solute or vacancy to a planar fault", "host": "Re", "host_structure": "hcp", "fault": "I2 stacking fault on (0 0 0 1)", "guest": "Cr on a site of Re", "series": ["Guests on sites of Re at the I2 stacking fault on (0 0 0 1) in hcp Re"], "definition": "A segregation energy is that of the cell with the guest at a site, less that with it at the reference, 12.3 Å from the fault's middle. A negative one means that the fault binds the guest.", "method": "r²SCAN, with plane waves and PAW, in a fixed periodic cell of 144 sites, in which the faults lie 27 Å apart and the guest 9.6 Å from its images. The learned potential PET-MAD, which knows no charge, relaxed 15 starts, with the guest or its neighbours pushed off each site. r²SCAN relaxed every atom, from each ideal site, keeping each start's symmetry. The plane waves faded out smoothly about a cutoff of 480 eV, with Gaussian smearing of 0.2 eV, and energies are taken to zero width. It was relaxed on 4×4×1 k-points, and its energy is on 7×7×2. The DFT code's search for lower electronic states ran on each final structure, on the coarser mesh, and included magnetic ones. PBEsol and RPBE repeated the main sites as single points on r²SCAN's structures, at 390 and 390 eV. The structures were scaled by 0.997 for PBEsol and 1.009 for RPBE, which brings the pure host to that functional's own volume. There is no spin–orbit coupling, and no vibration or temperature. Neighbours are listed out to 3.34 Å, or to 1.22 times the nearest one's distance if that is more.", "known_errors": "No segregation energy has been checked directly. The changes that they imply in an intrinsic fault's energy missed their check against four measured alloys of Cu and Ag, with 5 to 10% of solute: all fell, as measured, but the median error was 75% (8 mJ/m²), and the three of Cu fell too far. Wider or longer cells, or denser k-meshes, moved the energies of ten substitutional solutes in nonmagnetic elemental metals by 0.005 eV (5%) on average, and at most by 0.02. Larger cells weren't tried in compounds. A search with three times the starts and no symmetry changed one of 13 cases drawn at random, none of them an interstitial, by over 0.01 eV. That was Ni in TiN, by 0.06, which can leave its site in several directions. A metal's expansion is an estimate, corrected by the finer mesh's stress and a guessed stiffness, and can differ by 0.05 Å from its relaxed structure's.", "doubts": ["Some of these results are doubtful; see the notes after them."], "segregation_energy_on_the_site_nearest_the_fault's_middle_eV": {"r2SCAN": -0.144, "PBEsol": -0.202, "RPBE": -0.194}, "agreement": "The methods agree on the sign. They span 0.058, or 32% of their mean size.", "sites": [{"height_ang": -1.11, "segregation_energy_eV": {"r2SCAN": -0.144, "PBEsol": -0.202, "RPBE": -0.194}, "r2SCAN": {"without_the_guest": {"stacking": "cubic", "neighbours_ang": "3 Re at 2.731, 9 Re at 2.759", "bader_charge_e": -0.03}, "neighbours_ang": "3 Re at 2.715, 7 Re at 2.756, 2 Re at 2.761", "move_off_the_site_ang": 0.02, "bader_charge_e": 0.74, "moment_muB": 1.88, "segregation_on_the_coarser_mesh_eV": -0.139}}, {"height_ang": -3.36, "segregation_energy_eV": {"r2SCAN": -0.054, "PBEsol": -0.036, "RPBE": -0.042}, "r2SCAN": {"without_the_guest": {"stacking": "hexagonal", "neighbours_ang": "3 Re at 2.728, 9 Re at 2.759", "bader_charge_e": 0.03}, "neighbours_ang": "3 Re at 2.730, 7 Re at 2.754, 2 Re at 2.758", "move_off_the_site_ang": 0.05, "bader_charge_e": 0.76, "moment_muB": 2.18, "segregation_on_the_coarser_mesh_eV": -0.05}}, {"height_ang": -5.58, "segregation_energy_eV": {"r2SCAN": 0.004}, "r2SCAN": {"without_the_guest": {"stacking": "hexagonal", "neighbours_ang": "3 Re at 2.728, 3 Re at 2.749, 6 Re at 2.759", "bader_charge_e": 0.0}, "neighbours_ang": "2 Re at 2.731, 4 Re at 2.737, 6 Re at 2.752", "move_off_the_site_ang": 0.01, "bader_charge_e": 0.75, "moment_muB": 2.14, "segregation_on_the_coarser_mesh_eV": 0.006}}, {"height_ang": -10.04, "segregation_energy_eV": {"r2SCAN": 0.006}, "r2SCAN": {"without_the_guest": {"stacking": "hexagonal", "neighbours_ang": "3 Re at 2.735, 3 Re at 2.747, 6 Re at 2.759", "bader_charge_e": 0.0}, "neighbours_ang": "1 Re at 2.730, 3 Re at 2.737, 2 Re at 2.742, 6 Re at 2.752", "move_off_the_site_ang": 0.01, "bader_charge_e": 0.75, "moment_muB": 2.18, "segregation_on_the_coarser_mesh_eV": 0.008}}, {"height_ang": -12.28, "role": "the reference", "stands_at_eV": 0.0, "r2SCAN": {"without_the_guest": {"stacking": "hexagonal", "neighbours_ang": "3 Re at 2.735, 3 Re at 2.747, 6 Re at 2.759", "bader_charge_e": 0.0}, "neighbours_ang": "1 Re at 2.728, 3 Re at 2.736, 2 Re at 2.745, 6 Re at 2.752", "move_off_the_site_ang": 0.02, "bader_charge_e": 0.75, "moment_muB": 2.19}}], "change_in_the_fault's_energy_for_each_percent_of_those_sites_mJ_per_m2": {"about": "It's an estimate for dilute guests spread at random, with no segregation. One part sums the energies on the 6 atomic planes of Re nearest the fault, and is uncertain by about 0.9, from the reference alone. The other is from the clean fault's energies in the DFT code under biaxial strains of ±2%, as each per cent changes the lattice by −0.032%, taken as alike along all axes.", "r2SCAN": -9.4, "its_parts": {"from_the_sites": -9.5, "from_the_lattice": 0.1}}, "relaxation_volume_at_the_reference_from_the_cell's_pressure_r2SCAN_ang3": -1.4, "clean_fault_r2SCAN": {"energy_mJ_per_m2": 201, "expansion_along_the_normal_ang": 0.01, "volume_for_each_site_ang3": 14.71}, "perfect_crystal_r2SCAN": {"space_group": "P6_3/mmc (194)", "unstrained_cell_to_which_the_indices_refer": {"a_ang": 2.759, "b_ang": 2.759, "c_ang": 4.461, "alpha": 90.0, "beta": 90.0, "gamma": 120.0}, "bulk_modulus_at_fixed_shape_and_sites_GPa": 387}, "structures_r2SCAN": {"about": "The atoms are those nearest the guest, in Å from it, with z along the fault's normal.", "cell_ang": [[8.276, -4.778, 0.0], [0.0, 9.557, 0.0], [-1.379, -0.796, 26.776]], "at_a_height_of_-1.11_ang": ["Cr 0.000 0.000 0.000", "Re 1.382 0.798 2.196", "Re 0.001 -1.595 2.196", "Re -1.381 0.798 2.196", "Re 1.377 2.386 -0.032", "Re 2.755 0.000 -0.032", "Re -1.378 -2.386 -0.032", "Re 1.378 -2.387 -0.031", "Re -2.755 -0.001 -0.032", "Re -1.378 2.386 -0.031", "Re -1.365 -0.788 -2.263", "Re 0.003 1.581 -2.264", "Re 1.370 -0.788 -2.264", "Re -2.750 -1.588 2.192", "Re 2.752 -1.588 2.193", "Re 0.001 3.177 2.193", "Re 0.003 -3.186 -2.267", "Re -2.757 1.595 -2.267", "Re 2.763 1.595 -2.267", "Re -0.002 -0.001 -4.515", "Re -1.380 -0.797 4.440", "Re -0.002 1.590 4.445", "Re 1.375 -0.797 4.445", "Re -1.380 -3.987 2.197", "Re 1.380 -3.987 2.197", "Re -4.143 0.799 2.197", "Re -2.763 3.188 2.197", "Re 4.136 2.388 -0.011", "Re 0.000 -4.777 -0.011", "Re -4.137 2.388 -0.011"], "at_the_reference": ["Cr 0.000 0.000 0.000", "Re 1.366 0.788 2.226", "Re -0.009 -1.589 2.226", "Re -1.380 0.787 2.226", "Re 1.361 0.786 -2.241", "Re -0.009 -1.584 -2.241", "Re -1.376 0.785 -2.241", "Re 1.386 2.377 -0.015", "Re 2.751 0.011 -0.015", "Re 1.364 -2.390 -0.015", "Re -1.387 2.376 -0.015", "Re -1.367 -2.390 -0.015", "Re -2.754 0.011 -0.015", "Re 2.749 -1.596 2.218", "Re -0.008 3.179 2.218", "Re 2.751 -1.597 -2.237", "Re -0.008 3.181 -2.237", "Re -2.766 -1.597 2.220", "Re -2.769 -1.598 -2.240", "Re -0.004 -0.002 4.475", "Re -0.003 -0.002 -4.517", "Re 2.754 3.180 -2.239", "Re 4.131 0.795 -2.239", "Re 1.370 -3.988 2.221", "Re -2.768 3.180 2.221", "Re -1.386 -3.988 2.220", "Re -0.002 4.770 -0.009", "Re -4.147 0.794 2.220", "Re 4.130 -2.386 -0.009", "Re -4.133 -2.386 -0.008"]}, "notes_on_the_results": {"doubts": ["In PBEsol the largest moments at the main sites are 0, 0 and 0 μB, unlike r²SCAN's, so its energies are of another magnetic state.", "In RPBE the largest moments at the main sites are 0.94, 0 and 0.95 μB, unlike r²SCAN's, so its energies are of another magnetic state."]}, "run_times": ["r²SCAN relaxation of the perfect crystal, in the DFT code (2 atoms): 23 s on 8 vCPUs (AMD EPYC).", "r²SCAN relaxation of a fault, with single points of it and of the perfect crystal, in the DFT code (12 atoms): 305 s on 16 vCPUs (AMD EPYC).", "a search of a guest's sites and forms on the learned potential PET-MAD (144 atoms): 50 s on 16 vCPUs (Intel Xeon).", "r²SCAN runs of the wide cell without a guest, in the DFT code, 2 runs (144 atoms): 350 to 672 s each on 16 vCPUs (AMD EPYC, Intel Xeon).", "r²SCAN relaxation and single point of a guest at one site, in the DFT code (144 atoms): 2,321 s on 32 vCPUs (AMD EPYC 9755).", "r²SCAN relaxation and single point of a guest at one site, in the DFT code, 4 runs (144 atoms): 73 to 79 s each on one H100.", "PBEsol search for the perfect crystal's volume, in the DFT code (2 atoms): 11 s on 8 vCPUs (AMD EPYC).", "PBEsol single points on r²SCAN's structures, in the DFT code, 3 runs (144 atoms): 41 to 44 s each on one H100.", "RPBE search for the perfect crystal's volume, in the DFT code (2 atoms): 14 s on 8 vCPUs (AMD EPYC).", "RPBE single points on r²SCAN's structures, in the DFT code, 3 runs (144 atoms): 48 to 87 s each on one H100."]}